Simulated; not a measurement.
{"formula": "Ga2Al2Sb2O9", "space_group": "Pbam", "property": "spin–orbit splittings at the band edges", "method": {"name": "r²SCAN with spin–orbit coupling", "program": "dft", "known_error": "In our tests on 11 semiconductors with no atom heavier than tellurium, r²SCAN's split-off energies were typically 5% under the measured ones (in Carrier and Wei, arXiv:cond-mat/0403409), while its gaps are usually too narrow, and its spin splittings have had only one test against measurement (Sakano et al., arXiv:1205.3005)."}, "notes": ["The bands, and so the gap, were made self-consistent with spin–orbit coupling, with no atom moved.", "The crystal has an inversion, which with time reversal keeps every level twofold, so no band's spins are split.", "Coordinates of k are in the reciprocal axes of the conventional cell.", "The remaining notes are on the crystal's structure and ground state.", "The gap in r²SCAN is typically 20 to 30% too narrow, by our tests."], "values": {"r²SCAN_gap_without_the_coupling_eV": 3.22, "r²SCAN_gap_with_the_coupling_eV": 3.21, "valence_top_at": "Γ", "conduction_bottom_at": "zone-boundary point k = (0, 0, 0.5)", "valence_spin_splitting_meV": 0, "valence_spin_splitting_coefficient_α_eV_Å": 0, "conduction_spin_splitting_meV": 0, "conduction_spin_splitting_coefficient_α_eV_Å": 0}, "structure": {"cell": {"a": 7.917, "b": 8.019, "c": 5.738}, "sites": [["Ga", "4g", 0.155, 0.3372, 0], ["Al", "4e", 0, 0, 0.2419], ["Sb", "4h", 0.1801, 0.6673, 0.5], ["O", "2c", 0, 0.5, 0], ["O", "4g", 0.1234, 0.904, 0], ["O", "4h", 0.1365, 0.919, 0.5], ["O", "8i", 0.1399, 0.1956, 0.2581]], "relaxed_in": "r²SCAN", "starting_structure": "a guess, made by putting other elements into another crystal's structure, and relaxing or resizing it with learned potentials"}, "ground_state": {"method": "r²SCAN", "program": "dft", "energy_above_hull_meV_per_atom": 0, "magnetic_order": "none"}, "notes_on_the_results": {"notes": ["Without the coupling, neither edge is a threefold level that lies clear of the other bands, so no split-off energy is given."]}, "run_times": {"this_property": ["r²SCAN+SOC single point with band energies (30 atoms, 24 k-points, with a search for the band edges over many further k-points): 25 s on 16 vCPUs (AMD EPYC)."]}}